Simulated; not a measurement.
{"material": "amorphous Ga₀.₉Sr₀.₁O₁.₄₅ on 4H-SiC", "family": "amorphous insulators on GaN and silicon carbide", "design": {"channel": "4H-SiC", "host": "Ga", "guest": "Sr", "share": 0.1, "nitrogen": 0}, "what": "one periodic stack of amorphous Ga₀.₉Sr₀.₁O₁.₄₅ and 4H-SiC(0001), with two interfaces", "formula": "Ga42Sr5C120H24O80Si120", "method": "Quenched from the melt with the learned potential PET-MAD, and partly relaxed in r²SCAN with the channel's inner planes held. The barriers use this stack's line-up, HSE06 edges for the channel, and dielectric-dependent PBE0 edges for the vibrating glass. The channel is two mirrored halves, whose backs are capped with hydrogen and face each other across a gap.", "check_against_measurements": {"summary": "Barriers for holes were compared with 18 photoemission values from three groups, mostly of simple oxides on GaN. A change of insulator within one group's values was 0.63 eV off, against 1.03 eV for predicting no change, but among the metal oxides alone it was hardly better than predicting no change. Barriers for electrons failed the same check (1.6 eV off, no better than no change), and oxynitrides, the interface's own dipole and the other properties are unchecked.", "properties": {"barrier for holes": {"bar": "missed, with an error in a change of 0.63 eV, where 0.5 was allowed and predicting no change gives 1.03", "least_change_taken_as_resolved": "0.65 eV"}}, "failed": {"barrier for electrons": "an error in a change of 1.63 eV, against a bar of 0.50 and 1.60 for predicting no change"}}, "known_limit": "Against 12 measured cases on GaN and SiC, ten of this method's conduction edges were within about 0.8 eV, as often high as low. MgO's was about 3 eV too low, and that of an oxide of Al and Ti 1.5 eV too high. So a change in the barrier for electrons between insulators was no better than predicting none.", "caveats": ["By our own rule, a cell is partly crystallised if its cations' strongest Bragg peak is over half a perfect crystal's. Glassy ones have 0.15 to 0.4 of it, and some lie between.", "The hybrid's gaps of these glasses can miss those of real films by about 2 eV either way. Silica's is 9.9 eV against a measured 8.9 (Afanas'ev and Stesmans, 2000), and MgO's barriers on GaN are 2.3 eV for holes and 0.1 for electrons, against a measured 1.2 and 2.8 (Supardan and colleagues, 2019)."], "quench_ps": 14.1, "partly_crystallised": false, "strongest_bragg_peak_of_the_cations": 0.178, "barriers_ev": {"electrons": -1.283, "holes": 3.032}, "r2scan_gap_at_one_k_point_ev": 1.514, "largest_force_left_ev_angstrom": 0.102, "structure_from_learned_potential": {"lattice_angstrom": [[9.228, 5.328, 0.0], [-9.228, 5.328, 0.0], [0.0, 0.0, 45.855]], "sites_fractional": [["Si", 0.9976, 0.5005, 0.5974], ["Si", 0.1677, 0.8361, 0.5969], ["Si", 0.0001, 0.0001, 0.5991], ["Si", 0.1641, 0.3342, 0.5982], ["Si", 0.3341, 0.6674, 0.5969], ["Si", 0.3302, 0.172, 0.5996], ["Si", 0.5041, 0.5035, 0.5981], ["Si", 0.6674, 0.8439, 0.5992], ["Si", 0.496, 0.0013, 0.5968], ["Si", 0.6648, 0.3349, 0.5959], ["Si", 0.8378, 0.6721, 0.5984], ["Si", 0.8307, 0.1703, 0.5987], ["C", 0.1661, 0.6669, 0.584], ["C", 0.3321, 0.0052, 0.5842], ["C", 0.1645, 0.1687, 0.5846], ["C", 0.3341, 0.5003, 0.5846], ["C", 0.4988, 0.8354, 0.5835], ["C", 0.4986, 0.3352, 0.5839], ["C", 0.6691, 0.6739, 0.5854], ["C", 0.8349, 0.0053, 0.585], ["C", 0.6646, 0.1673, 0.5836], ["C", 0.8328, 0.5023, 0.5838], ["C", 0.0019, 0.8362, 0.5835], ["C", 0.9984, 0.3346, 0.5842], ["Si", 0.1663, 0.6665, 0.5428], ["Si", 0.333, 0.0014, 0.543], ["Si", 0.1661, 0.1667, 0.5433], ["Si", 0.3335, 0.4998, 0.5431], ["Si", 0.5, 0.8335, 0.5427], ["Si", 0.4992, 0.3333, 0.5428], ["Si", 0.6672, 0.6684, 0.5435], ["Si", 0.8338, 0.001, 0.5435], ["Si", 0.6663, 0.1664, 0.5426], ["Si", 0.8335, 0.5007, 0.5427], ["Si", 0.0002, 0.8339, 0.5428], ["Si", 0.9995, 0.333, 0.543], ["C", 0.1667, 0.5, 0.5291], ["C", 0.3333, 0.8333, 0.5291], ["C", 0.1667, 1.0, 0.5291], ["C", 0.3333, 0.3333, 0.5291], ["C", 0.5, 0.6667, 0.5291], ["C", 0.5, 0.1667, 0.5291], ["C", 0.6667, 0.5, 0.5291], ["C", 0.8333, 0.8333, 0.5291], ["C", 0.6667, 1.0, 0.5291], ["C", 0.8333, 0.3333, 0.5291], ["C", 0.0, 0.6667, 0.5291], ["C", 0.0, 0.1667, 0.5291], ["Si", 0.1667, 0.5, 0.4878], ["Si", 0.3333, 0.8333, 0.4878], ["Si", 0.1667, 1.0, 0.4878], ["Si", 0.3333, 0.3333, 0.4878], ["Si", 0.5, 0.6667, 0.4878], ["Si", 0.5, 0.1667, 0.4878], ["Si", 0.6667, 0.5, 0.4878], ["Si", 0.8333, 0.8333, 0.4878], ["Si", 0.6667, 1.0, 0.4878], ["Si", 0.8333, 0.3333, 0.4878], ["Si", 0.0, 0.6667, 0.4878], ["Si", 0.0, 0.1667, 0.4878], ["C", 0.1667, 0.6667, 0.4741], ["C", 0.3333, 0.0, 0.4741], ["C", 0.1667, 0.1667, 0.4741], ["C", 0.3333, 0.5, 0.4741], ["C", 0.5, 0.8333, 0.4741], ["C", 0.5, 0.3333, 0.4741], ["C", 0.6667, 0.6667, 0.4741], ["C", 0.8333, 0.0, 0.4741], ["C", 0.6667, 0.1667, 0.4741], ["C", 0.8333, 0.5, 0.4741], ["C", 0.0, 0.8333, 0.4741], ["C", 0.0, 0.3333, 0.4741], ["Si", 0.1667, 0.6667, 0.4329], ["Si", 0.3333, 0.0, 0.4329], ["Si", 0.1667, 0.1667, 0.4329], ["Si", 0.3333, 0.5, 0.4329], ["Si", 0.5, 0.8333, 0.4329], ["Si", 0.5, 0.3333, 0.4329], ["Si", 0.6667, 0.6667, 0.4329], ["Si", 0.8333, 0.0, 0.4329], ["Si", 0.6667, 0.1667, 0.4329], ["Si", 0.8333, 0.5, 0.4329], ["Si", 0.0, 0.8333, 0.4329], ["Si", 0.0, 0.3333, 0.4329], ["C", 1.0, 0.5, 0.4193], ["C", 0.1667, 0.8333, 0.4193], ["C", 0.0, 0.0, 0.4193], ["C", 0.1667, 0.3333, 0.4193], ["C", 0.3333, 0.6667, 0.4193], ["C", 0.3333, 0.1667, 0.4193], ["C", 0.5, 0.5, 0.4193], ["C", 0.6667, 0.8333, 0.4193], ["C", 0.5, 1.0, 0.4193], ["C", 0.6667, 0.3333, 0.4193], ["C", 0.8333, 0.6667, 0.4193], ["C", 0.8333, 0.1667, 0.4193], ["Si", 1.0, 0.5, 0.378], ["Si", 0.1667, 0.8333, 0.378], ["Si", 0.0, 0.0, 0.378], ["Si", 0.1667, 0.3333, 0.378], ["Si", 0.3333, 0.6667, 0.378], ["Si", 0.3333, 0.1667, 0.378], ["Si", 0.5, 0.5, 0.378], ["Si", 0.6667, 0.8333, 0.378], ["Si", 0.5, 1.0, 0.378], ["Si", 0.6667, 0.3333, 0.378], ["Si", 0.8333, 0.6667, 0.378], ["Si", 0.8333, 0.1667, 0.378], ["C", 0.1667, 0.6667, 0.3642], ["C", 0.3333, 0.0, 0.3642], ["C", 0.1667, 0.1667, 0.3642], ["C", 0.3333, 0.5, 0.3642], ["C", 0.5, 0.8333, 0.3642], ["C", 0.5, 0.3333, 0.3642], ["C", 0.6667, 0.6667, 0.3642], ["C", 0.8333, 0.0, 0.3642], ["C", 0.6667, 0.1667, 0.3642], ["C", 0.8333, 0.5, 0.3642], ["C", 0.0, 0.8333, 0.3642], ["C", 0.0, 0.3333, 0.3642], ["H", 0.1667, 0.6667, 0.3409], ["H", 0.3333, 0.0, 0.3409], ["H", 0.1667, 0.1667, 0.3409], ["H", 0.3333, 0.5, 0.3409], ["H", 0.5, 0.8333, 0.3409], ["H", 0.5, 0.3333, 0.3409], ["H", 0.6667, 0.6667, 0.3409], ["H", 0.8333, 0.0, 0.3409], ["H", 0.6667, 0.1667, 0.3409], ["H", 0.8333, 0.5, 0.3409], ["H", 0.0, 0.8333, 0.3409], ["H", 0.0, 0.3333, 0.3409], ["Si", 0.0012, 0.4995, 0.9982], ["Si", 0.1645, 0.8365, 0.0003], ["Si", 0.0014, 0.004, 0.003], ["Si", 0.1673, 0.3334, 0.998], ["Si", 0.3329, 0.6662, 0.9998], ["Si", 0.3298, 0.1647, 0.9992], ["Si", 0.4975, 0.5002, 0.0004], ["Si", 0.6687, 0.8337, 0.0018], ["Si", 0.5024, 0.9953, 0.9983], ["Si", 0.6626, 0.3285, 0.9995], ["Si", 0.826, 0.6634, 0.9976], ["Si", 0.8352, 0.1659, 0.9984], ["C", 0.1656, 0.6683, 0.0126], ["C", 0.3346, 0.0001, 0.0126], ["C", 0.1692, 0.1685, 0.0144], ["C", 0.3315, 0.5007, 0.0137], ["C", 0.4994, 0.8306, 0.014], ["C", 0.4965, 0.3309, 0.0133], ["C", 0.6655, 0.6654, 0.0142], ["C", 0.8337, 0.0013, 0.0148], ["C", 0.6668, 0.1638, 0.0129], ["C", 0.8327, 0.4989, 0.0118], ["C", 0.9962, 0.8312, 0.0132], ["C", 0.9998, 0.334, 0.0126], ["Si", 0.1663, 0.6667, 0.0545], ["Si", 0.334, 0.0004, 0.0544], ["Si", 0.168, 0.1679, 0.0551], ["Si", 0.3329, 0.5002, 0.0546], ["Si", 0.4997, 0.8327, 0.0549], ["Si", 0.4988, 0.3324, 0.0546], ["Si", 0.6666, 0.6662, 0.055], ["Si", 0.8333, 0.0007, 0.0554], ["Si", 0.6669, 0.166, 0.0542], ["Si", 0.8334, 0.4998, 0.0539], ["Si", 0.9989, 0.8322, 0.0547], ["Si", 0.9998, 0.3335, 0.054], ["C", 0.1667, 0.5, 0.0685], ["C", 0.3333, 0.8333, 0.0685], ["C", 0.1667, 1.0, 0.0685], ["C", 0.3333, 0.3333, 0.0685], ["C", 0.5, 0.6667, 0.0685], ["C", 0.5, 0.1667, 0.0685], ["C", 0.6667, 0.5, 0.0685], ["C", 0.8333, 0.8333, 0.0685], ["C", 0.6667, 1.0, 0.0685], ["C", 0.8333, 0.3333, 0.0685], ["C", 0.0, 0.6667, 0.0685], ["C", 0.0, 0.1667, 0.0685], ["Si", 0.1667, 0.5, 0.1098], ["Si", 0.3333, 0.8333, 0.1098], ["Si", 0.1667, 1.0, 0.1098], ["Si", 0.3333, 0.3333, 0.1098], ["Si", 0.5, 0.6667, 0.1098], ["Si", 0.5, 0.1667, 0.1098], ["Si", 0.6667, 0.5, 0.1098], ["Si", 0.8333, 0.8333, 0.1098], ["Si", 0.6667, 1.0, 0.1098], ["Si", 0.8333, 0.3333, 0.1098], ["Si", 0.0, 0.6667, 0.1098], ["Si", 0.0, 0.1667, 0.1098], ["C", 0.1667, 0.6667, 0.1236], ["C", 0.3333, 0.0, 0.1236], ["C", 0.1667, 0.1667, 0.1236], ["C", 0.3333, 0.5, 0.1236], ["C", 0.5, 0.8333, 0.1236], ["C", 0.5, 0.3333, 0.1236], ["C", 0.6667, 0.6667, 0.1236], ["C", 0.8333, 0.0, 0.1236], ["C", 0.6667, 0.1667, 0.1236], ["C", 0.8333, 0.5, 0.1236], ["C", 0.0, 0.8333, 0.1236], ["C", 0.0, 0.3333, 0.1236], ["Si", 0.1667, 0.6667, 0.1647], ["Si", 0.3333, 0.0, 0.1647], ["Si", 0.1667, 0.1667, 0.1647], ["Si", 0.3333, 0.5, 0.1647], ["Si", 0.5, 0.8333, 0.1647], ["Si", 0.5, 0.3333, 0.1647], ["Si", 0.6667, 0.6667, 0.1647], ["Si", 0.8333, 0.0, 0.1647], ["Si", 0.6667, 0.1667, 0.1647], ["Si", 0.8333, 0.5, 0.1647], ["Si", 0.0, 0.8333, 0.1647], ["Si", 0.0, 0.3333, 0.1647], ["C", 1.0, 0.5, 0.1783], ["C", 0.1667, 0.8333, 0.1783], ["C", 0.0, 0.0, 0.1783], ["C", 0.1667, 0.3333, 0.1783], ["C", 0.3333, 0.6667, 0.1783], ["C", 0.3333, 0.1667, 0.1783], ["C", 0.5, 0.5, 0.1783], ["C", 0.6667, 0.8333, 0.1783], ["C", 0.5, 1.0, 0.1783], ["C", 0.6667, 0.3333, 0.1783], ["C", 0.8333, 0.6667, 0.1783], ["C", 0.8333, 0.1667, 0.1783], ["Si", 1.0, 0.5, 0.2196], ["Si", 0.1667, 0.8333, 0.2196], ["Si", 0.0, 0.0, 0.2196], ["Si", 0.1667, 0.3333, 0.2196], ["Si", 0.3333, 0.6667, 0.2196], ["Si", 0.3333, 0.1667, 0.2196], ["Si", 0.5, 0.5, 0.2196], ["Si", 0.6667, 0.8333, 0.2196], ["Si", 0.5, 1.0, 0.2196], ["Si", 0.6667, 0.3333, 0.2196], ["Si", 0.8333, 0.6667, 0.2196], ["Si", 0.8333, 0.1667, 0.2196], ["C", 0.1667, 0.6667, 0.2334], ["C", 0.3333, 0.0, 0.2334], ["C", 0.1667, 0.1667, 0.2334], ["C", 0.3333, 0.5, 0.2334], ["C", 0.5, 0.8333, 0.2334], ["C", 0.5, 0.3333, 0.2334], ["C", 0.6667, 0.6667, 0.2334], ["C", 0.8333, 0.0, 0.2334], ["C", 0.6667, 0.1667, 0.2334], ["C", 0.8333, 0.5, 0.2334], ["C", 0.0, 0.8333, 0.2334], ["C", 0.0, 0.3333, 0.2334], ["H", 0.1667, 0.6667, 0.2567], ["H", 0.3333, 0.0, 0.2567], ["H", 0.1667, 0.1667, 0.2567], ["H", 0.3333, 0.5, 0.2567], ["H", 0.5, 0.8333, 0.2567], ["H", 0.5, 0.3333, 0.2567], ["H", 0.6667, 0.6667, 0.2567], ["H", 0.8333, 0.0, 0.2567], ["H", 0.6667, 0.1667, 0.2567], ["H", 0.8333, 0.5, 0.2567], ["H", 0.0, 0.8333, 0.2567], ["H", 0.0, 0.3333, 0.2567], ["Ga", 0.1389, 0.7389, 0.7075], ["O", 0.5159, 0.5042, 0.6337], ["Ga", 0.4957, 0.2469, 0.9402], ["O", 0.4661, 0.6834, 0.719], ["Ga", 0.565, 0.392, 0.6578], ["O", 0.9524, 0.058, 0.8696], ["O", 0.9514, 0.8019, 0.8647], ["O", 0.3485, 0.8078, 0.9152], ["O", 0.9385, 0.9062, 0.9212], ["O", 0.5048, 0.1216, 0.9124], ["O", 0.5465, 0.6949, 0.9199], ["O", 0.0044, 0.9891, 0.6343], ["Ga", 0.7233, 0.1497, 0.7128], ["O", 0.537, 0.3068, 0.8575], ["O", 0.7937, 0.1153, 0.787], ["Ga", 0.672, 0.4285, 0.8882], ["Ga", 0.8203, 0.3111, 0.784], ["Ga", 0.9418, 0.7457, 0.9042], ["O", 0.5517, 0.8348, 0.7622], ["Ga", 0.5167, 0.8334, 0.9398], ["O", 0.1164, 0.1341, 0.6906], ["O", 0.8701, 0.2674, 0.7404], ["O", 0.0521, 0.3679, 0.9048], ["O", 0.7429, 0.3086, 0.8197], ["O", 0.5798, 0.5938, 0.7909], ["Ga", 0.6431, 0.6047, 0.9379], ["O", 0.9901, 0.4865, 0.6334], ["Ga", 0.1941, 0.714, 0.9424], ["O", 0.2903, 0.5703, 0.8056], ["O", 0.6486, 0.3168, 0.9645], ["O", 0.681, 0.3583, 0.7675], ["O", 0.5586, 0.0757, 0.7365], ["Ga", 0.8406, 0.9932, 0.9449], ["Ga", 0.9849, 0.4481, 0.7217], ["O", 0.1583, 0.8459, 0.963], ["O", 0.3408, 0.1548, 0.7611], ["Ga", 0.143, 0.3732, 0.8087], ["O", 0.0354, 0.3389, 0.8431], ["O", 0.8422, 0.1537, 0.963], ["O", 0.6621, 0.1937, 0.6792], ["Ga", 0.8042, 0.6296, 0.707], ["O", 0.6632, 0.87, 0.6345], ["O", 0.1263, 0.6924, 0.8372], ["O", 0.3299, 0.1907, 0.6349], ["Ga", 0.6897, 0.149, 0.907], ["O", 0.4226, 0.3263, 0.6843], ["O", 0.1959, 0.6652, 0.6779], ["Ga", 0.4788, 0.6347, 0.82], ["O", 0.9382, 0.991, 0.7412], ["O", 0.7183, 0.1674, 0.8661], ["O", 0.2645, 0.4493, 0.6816], ["Ga", 0.3931, 0.3563, 0.8512], ["O", 0.1747, 0.333, 0.9638], ["Ga", 0.5151, 0.1635, 0.7676], ["O", 0.6787, 0.8441, 0.9658], ["O", 0.2347, 0.2512, 0.8753], ["Ga", 0.3251, 0.8204, 0.6534], ["O", 0.3322, 0.6663, 0.633], ["Ga", 0.998, 0.8343, 0.6544], ["Ga", 0.5484, 0.6534, 0.7534], ["Ga", 0.0962, 0.0117, 0.865], ["O", 0.1894, 0.9762, 0.9017], ["O", 0.108, 0.2442, 0.777], ["O", 0.964, 0.3819, 0.6842], ["O", 0.5214, 0.3948, 0.9158], ["Ga", 0.1278, 0.9897, 0.9415], ["Sr", 0.3145, 0.4529, 0.9242], ["Ga", 0.4549, 0.8576, 0.727], ["O", 0.4964, 0.5014, 0.9652], ["O", 0.4066, 0.9837, 0.8562], ["O", 0.8407, 0.7982, 0.687], ["O", 0.6657, 0.3376, 0.6319], ["Ga", 0.7239, 0.5513, 0.7785], ["O", 0.9565, 0.6108, 0.7244], ["Ga", 0.3539, 0.9604, 0.8955], ["Sr", 0.3458, 0.0878, 0.7006], ["Ga", 0.3084, 0.2992, 0.7741], ["O", 0.3177, 0.1484, 0.9614], ["O", 0.737, 0.4804, 0.6805], ["O", 0.487, 0.5554, 0.8547], ["Ga", 0.8155, 0.3561, 0.6583], ["O", 0.2841, 0.8607, 0.7312], ["O", 0.8118, 0.1781, 0.6344], ["Ga", 0.9389, 0.6621, 0.8388], ["O", 0.4857, 0.9909, 0.6327], ["Ga", 0.2927, 0.5002, 0.7198], ["O", 0.7704, 0.3474, 0.9121], ["O", 0.3069, 0.3319, 0.8141], ["Ga", 0.2613, 0.8933, 0.8283], ["O", 0.8076, 0.6602, 0.9622], ["O", 0.7108, 0.63, 0.7419], ["O", 0.7702, 0.0243, 0.6938], ["Ga", 0.6541, 0.0251, 0.6574], ["O", 0.1743, 0.836, 0.6328], ["O", 0.1161, 0.8732, 0.6868], ["Ga", 0.9304, 0.1343, 0.7596], ["O", 0.8491, 0.5002, 0.8631], ["O", 0.2502, 0.8281, 0.79], ["Ga", 0.958, 0.4488, 0.9241], ["Ga", 0.571, 0.1623, 0.8407], ["O", 0.8898, 0.6613, 0.7996], ["O", 0.384, 0.4507, 0.7484], ["Ga", 0.137, 0.4852, 0.659], ["Ga", 0.0589, 0.2508, 0.8764], ["O", 0.8559, 0.6793, 0.6334], ["Sr", 0.0923, 0.9119, 0.7717], ["O", 0.0088, 0.0204, 0.9674], ["O", 0.7462, 0.6194, 0.9022], ["O", 0.502, 0.9752, 0.9633], ["Ga", 0.6073, 0.9508, 0.795], ["O", 0.5161, 0.0664, 0.8019], ["O", 0.0148, 0.4466, 0.7914], ["O", 0.0263, 0.5194, 0.9618], ["O", 0.5836, 0.8335, 0.8258], ["O", 0.1586, 0.3391, 0.6343], ["Ga", 0.8675, 0.3455, 0.8501], ["Ga", 0.2425, 0.2683, 0.6639], ["Sr", 0.5461, 0.685, 0.6695], ["O", 0.3301, 0.6758, 0.9631], ["O", 0.4767, 0.8953, 0.6831], ["O", 0.1687, 0.9994, 0.8288], ["O", 0.7011, 0.9889, 0.9163], ["Ga", 0.1606, 0.6369, 0.7992], ["Ga", 0.9309, 0.9958, 0.6999], ["O", 0.1637, 0.5402, 0.7365], ["Sr", 0.7015, 0.823, 0.8753], ["O", 0.0423, 0.6502, 0.9142]]}, "structure_after_r2scan": {"lattice_angstrom": [[9.228, 5.328, 0.0], [-9.228, 5.328, 0.0], [0.0, 0.0, 45.855]], "sites_fractional": [["Si", 0.9988, 0.4998, 0.5972], ["Si", 0.1687, 0.8346, 0.5967], ["Si", 0.001, 0.9991, 0.599], ["Si", 0.1649, 0.333, 0.5978], ["Si", 0.3347, 0.6657, 0.5966], ["Si", 0.3306, 0.1705, 0.5995], ["Si", 0.5048, 0.502, 0.598], ["Si", 0.668, 0.8428, 0.599], ["Si", 0.4966, 0.0003, 0.5968], ["Si", 0.6659, 0.334, 0.5959], ["Si", 0.8386, 0.6711, 0.5985], ["Si", 0.8318, 0.1695, 0.5984], ["C", 0.167, 0.6662, 0.5839], ["C", 0.3328, 0.004, 0.5843], ["C", 0.165, 0.1674, 0.5846], ["C", 0.335, 0.4991, 0.5845], ["C", 0.4994, 0.8345, 0.5836], ["C", 0.4995, 0.334, 0.584], ["C", 0.6697, 0.6729, 0.5856], ["C", 0.8359, 0.0043, 0.5851], ["C", 0.6651, 0.1664, 0.5837], ["C", 0.8334, 0.5016, 0.5839], ["C", 0.0026, 0.8351, 0.5836], ["C", 0.9993, 0.3339, 0.5841], ["Si", 0.1664, 0.6663, 0.5427], ["Si", 0.3332, 0.0012, 0.5429], ["Si", 0.1662, 0.1665, 0.5432], ["Si", 0.3337, 0.4996, 0.543], ["Si", 0.5, 0.8333, 0.5427], ["Si", 0.4994, 0.3331, 0.5428], ["Si", 0.6674, 0.6683, 0.5435], ["Si", 0.8341, 0.0009, 0.5434], ["Si", 0.6662, 0.1662, 0.5426], ["Si", 0.8336, 0.5006, 0.5427], ["Si", 0.0004, 0.8337, 0.5428], ["Si", 0.9996, 0.3327, 0.5429], ["C", 0.1667, 0.5, 0.5291], ["C", 0.3333, 0.8333, 0.5291], ["C", 0.1667, 1.0, 0.5291], ["C", 0.3333, 0.3333, 0.5291], ["C", 0.5, 0.6667, 0.5291], ["C", 0.5, 0.1667, 0.5291], ["C", 0.6667, 0.5, 0.5291], ["C", 0.8333, 0.8333, 0.5291], ["C", 0.6667, 1.0, 0.5291], ["C", 0.8333, 0.3333, 0.5291], ["C", 0.0, 0.6667, 0.5291], ["C", 0.0, 0.1667, 0.5291], ["Si", 0.1667, 0.5, 0.4878], ["Si", 0.3333, 0.8333, 0.4878], ["Si", 0.1667, 1.0, 0.4878], ["Si", 0.3333, 0.3333, 0.4878], ["Si", 0.5, 0.6667, 0.4878], ["Si", 0.5, 0.1667, 0.4878], ["Si", 0.6667, 0.5, 0.4878], ["Si", 0.8333, 0.8333, 0.4878], ["Si", 0.6667, 1.0, 0.4878], ["Si", 0.8333, 0.3333, 0.4878], ["Si", 0.0, 0.6667, 0.4878], ["Si", 0.0, 0.1667, 0.4878], ["C", 0.1667, 0.6667, 0.4741], ["C", 0.3333, 0.0, 0.4741], ["C", 0.1667, 0.1667, 0.4741], ["C", 0.3333, 0.5, 0.4741], ["C", 0.5, 0.8333, 0.4741], ["C", 0.5, 0.3333, 0.4741], ["C", 0.6667, 0.6667, 0.4741], ["C", 0.8333, 0.0, 0.4741], ["C", 0.6667, 0.1667, 0.4741], ["C", 0.8333, 0.5, 0.4741], ["C", 0.0, 0.8333, 0.4741], ["C", 0.0, 0.3333, 0.4741], ["Si", 0.1667, 0.6667, 0.4329], ["Si", 0.3333, 0.0, 0.4329], ["Si", 0.1667, 0.1667, 0.4329], ["Si", 0.3333, 0.5, 0.4329], ["Si", 0.5, 0.8333, 0.4329], ["Si", 0.5, 0.3333, 0.4329], ["Si", 0.6667, 0.6667, 0.4329], ["Si", 0.8333, 0.0, 0.4329], ["Si", 0.6667, 0.1667, 0.4329], ["Si", 0.8333, 0.5, 0.4329], ["Si", 0.0, 0.8333, 0.4329], ["Si", 0.0, 0.3333, 0.4329], ["C", 1.0, 0.5, 0.4193], ["C", 0.1667, 0.8333, 0.4193], ["C", 0.0, 0.0, 0.4193], ["C", 0.1667, 0.3333, 0.4193], ["C", 0.3333, 0.6667, 0.4193], ["C", 0.3333, 0.1667, 0.4193], ["C", 0.5, 0.5, 0.4193], ["C", 0.6667, 0.8333, 0.4193], ["C", 0.5, 1.0, 0.4193], ["C", 0.6667, 0.3333, 0.4193], ["C", 0.8333, 0.6667, 0.4193], ["C", 0.8333, 0.1667, 0.4193], ["Si", 1.0, 0.5, 0.378], ["Si", 0.1667, 0.8333, 0.378], ["Si", 0.0, 0.0, 0.378], ["Si", 0.1667, 0.3333, 0.378], ["Si", 0.3333, 0.6667, 0.378], ["Si", 0.3333, 0.1667, 0.378], ["Si", 0.5, 0.5, 0.378], ["Si", 0.6667, 0.8333, 0.378], ["Si", 0.5, 1.0, 0.378], ["Si", 0.6667, 0.3333, 0.378], ["Si", 0.8333, 0.6667, 0.378], ["Si", 0.8333, 0.1667, 0.378], ["C", 0.1667, 0.6667, 0.3642], ["C", 0.3333, 0.0, 0.3642], ["C", 0.1667, 0.1667, 0.3642], ["C", 0.3333, 0.5, 0.3642], ["C", 0.5, 0.8333, 0.3642], ["C", 0.5, 0.3333, 0.3642], ["C", 0.6667, 0.6667, 0.3642], ["C", 0.8333, 0.0, 0.3642], ["C", 0.6667, 0.1667, 0.3642], ["C", 0.8333, 0.5, 0.3642], ["C", 0.0, 0.8333, 0.3642], ["C", 0.0, 0.3333, 0.3642], ["H", 0.1667, 0.6667, 0.3409], ["H", 0.3333, 0.0, 0.3409], ["H", 0.1667, 0.1667, 0.3409], ["H", 0.3333, 0.5, 0.3409], ["H", 0.5, 0.8333, 0.3409], ["H", 0.5, 0.3333, 0.3409], ["H", 0.6667, 0.6667, 0.3409], ["H", 0.8333, 0.0, 0.3409], ["H", 0.6667, 0.1667, 0.3409], ["H", 0.8333, 0.5, 0.3409], ["H", 0.0, 0.8333, 0.3409], ["H", 0.0, 0.3333, 0.3409], ["Si", 0.0014, 0.4977, 0.9988], ["Si", 0.1645, 0.8344, 0.0005], ["Si", 0.0013, 0.0024, 0.0028], ["Si", 0.1667, 0.3315, 0.9983], ["Si", 0.3332, 0.6642, 0.0004], ["Si", 0.3296, 0.1626, 0.9994], ["Si", 0.4974, 0.4981, 0.0007], ["Si", 0.6685, 0.8317, 0.0022], ["Si", 0.5025, 0.9935, 0.9985], ["Si", 0.6625, 0.3269, 0.9998], ["Si", 0.8262, 0.6615, 0.9979], ["Si", 0.8346, 0.1649, 0.9987], ["C", 0.166, 0.6669, 0.0127], ["C", 0.3346, 0.9982, 0.0125], ["C", 0.1687, 0.1666, 0.0143], ["C", 0.3314, 0.4984, 0.0138], ["C", 0.4997, 0.8292, 0.0141], ["C", 0.4965, 0.3294, 0.0133], ["C", 0.6655, 0.6637, 0.0142], ["C", 0.8339, 0.9999, 0.0147], ["C", 0.6664, 0.1625, 0.013], ["C", 0.8328, 0.4974, 0.0118], ["C", 0.9965, 0.83, 0.0129], ["C", 0.9997, 0.3323, 0.0128], ["Si", 0.1664, 0.6666, 0.0546], ["Si", 0.334, 0.0001, 0.0544], ["Si", 0.1679, 0.1674, 0.0551], ["Si", 0.3328, 0.4998, 0.0547], ["Si", 0.4998, 0.8324, 0.055], ["Si", 0.4986, 0.332, 0.0547], ["Si", 0.6665, 0.6659, 0.055], ["Si", 0.8334, 0.0005, 0.0554], ["Si", 0.6668, 0.1657, 0.0543], ["Si", 0.8333, 0.4994, 0.054], ["Si", 0.9988, 0.832, 0.0547], ["Si", 0.9995, 0.3331, 0.0542], ["C", 0.1667, 0.5, 0.0685], ["C", 0.3333, 0.8333, 0.0685], ["C", 0.1667, 1.0, 0.0685], ["C", 0.3333, 0.3333, 0.0685], ["C", 0.5, 0.6667, 0.0685], ["C", 0.5, 0.1667, 0.0685], ["C", 0.6667, 0.5, 0.0685], ["C", 0.8333, 0.8333, 0.0685], ["C", 0.6667, 1.0, 0.0685], ["C", 0.8333, 0.3333, 0.0685], ["C", 0.0, 0.6667, 0.0685], ["C", 0.0, 0.1667, 0.0685], ["Si", 0.1667, 0.5, 0.1098], ["Si", 0.3333, 0.8333, 0.1098], ["Si", 0.1667, 1.0, 0.1098], ["Si", 0.3333, 0.3333, 0.1098], ["Si", 0.5, 0.6667, 0.1098], ["Si", 0.5, 0.1667, 0.1098], ["Si", 0.6667, 0.5, 0.1098], ["Si", 0.8333, 0.8333, 0.1098], ["Si", 0.6667, 1.0, 0.1098], ["Si", 0.8333, 0.3333, 0.1098], ["Si", 0.0, 0.6667, 0.1098], ["Si", 0.0, 0.1667, 0.1098], ["C", 0.1667, 0.6667, 0.1236], ["C", 0.3333, 0.0, 0.1236], ["C", 0.1667, 0.1667, 0.1236], ["C", 0.3333, 0.5, 0.1236], ["C", 0.5, 0.8333, 0.1236], ["C", 0.5, 0.3333, 0.1236], ["C", 0.6667, 0.6667, 0.1236], ["C", 0.8333, 0.0, 0.1236], ["C", 0.6667, 0.1667, 0.1236], ["C", 0.8333, 0.5, 0.1236], ["C", 0.0, 0.8333, 0.1236], ["C", 0.0, 0.3333, 0.1236], ["Si", 0.1667, 0.6667, 0.1647], ["Si", 0.3333, 0.0, 0.1647], ["Si", 0.1667, 0.1667, 0.1647], ["Si", 0.3333, 0.5, 0.1647], ["Si", 0.5, 0.8333, 0.1647], ["Si", 0.5, 0.3333, 0.1647], ["Si", 0.6667, 0.6667, 0.1647], ["Si", 0.8333, 0.0, 0.1647], ["Si", 0.6667, 0.1667, 0.1647], ["Si", 0.8333, 0.5, 0.1647], ["Si", 0.0, 0.8333, 0.1647], ["Si", 0.0, 0.3333, 0.1647], ["C", 1.0, 0.5, 0.1783], ["C", 0.1667, 0.8333, 0.1783], ["C", 0.0, 0.0, 0.1783], ["C", 0.1667, 0.3333, 0.1783], ["C", 0.3333, 0.6667, 0.1783], ["C", 0.3333, 0.1667, 0.1783], ["C", 0.5, 0.5, 0.1783], ["C", 0.6667, 0.8333, 0.1783], ["C", 0.5, 1.0, 0.1783], ["C", 0.6667, 0.3333, 0.1783], ["C", 0.8333, 0.6667, 0.1783], ["C", 0.8333, 0.1667, 0.1783], ["Si", 1.0, 0.5, 0.2196], ["Si", 0.1667, 0.8333, 0.2196], ["Si", 0.0, 0.0, 0.2196], ["Si", 0.1667, 0.3333, 0.2196], ["Si", 0.3333, 0.6667, 0.2196], ["Si", 0.3333, 0.1667, 0.2196], ["Si", 0.5, 0.5, 0.2196], ["Si", 0.6667, 0.8333, 0.2196], ["Si", 0.5, 1.0, 0.2196], ["Si", 0.6667, 0.3333, 0.2196], ["Si", 0.8333, 0.6667, 0.2196], ["Si", 0.8333, 0.1667, 0.2196], ["C", 0.1667, 0.6667, 0.2334], ["C", 0.3333, 0.0, 0.2334], ["C", 0.1667, 0.1667, 0.2334], ["C", 0.3333, 0.5, 0.2334], ["C", 0.5, 0.8333, 0.2334], ["C", 0.5, 0.3333, 0.2334], ["C", 0.6667, 0.6667, 0.2334], ["C", 0.8333, 0.0, 0.2334], ["C", 0.6667, 0.1667, 0.2334], ["C", 0.8333, 0.5, 0.2334], ["C", 0.0, 0.8333, 0.2334], ["C", 0.0, 0.3333, 0.2334], ["H", 0.1667, 0.6667, 0.2567], ["H", 0.3333, 0.0, 0.2567], ["H", 0.1667, 0.1667, 0.2567], ["H", 0.3333, 0.5, 0.2567], ["H", 0.5, 0.8333, 0.2567], ["H", 0.5, 0.3333, 0.2567], ["H", 0.6667, 0.6667, 0.2567], ["H", 0.8333, 0.0, 0.2567], ["H", 0.6667, 0.1667, 0.2567], ["H", 0.8333, 0.5, 0.2567], ["H", 0.0, 0.8333, 0.2567], ["H", 0.0, 0.3333, 0.2567], ["Ga", 0.1453, 0.7423, 0.7071], ["O", 0.5178, 0.5018, 0.6338], ["Ga", 0.496, 0.2379, 0.9407], ["O", 0.4734, 0.68, 0.7186], ["Ga", 0.5731, 0.3943, 0.6577], ["O", 0.9698, 0.0562, 0.8703], ["O", 0.9527, 0.787, 0.8656], ["O", 0.3508, 0.8033, 0.9156], ["O", 0.9448, 0.8949, 0.9212], ["O", 0.5103, 0.1168, 0.9127], ["O", 0.5484, 0.6893, 0.9202], ["O", 0.0059, 0.9876, 0.6344], ["Ga", 0.7323, 0.1477, 0.7126], ["O", 0.5432, 0.3001, 0.8579], ["O", 0.8044, 0.1139, 0.7863], ["Ga", 0.675, 0.4191, 0.8892], ["Ga", 0.8305, 0.309, 0.7848], ["Ga", 0.9402, 0.7306, 0.9057], ["O", 0.559, 0.8323, 0.7619], ["Ga", 0.517, 0.8268, 0.9408], ["O", 0.1236, 0.1372, 0.6907], ["O", 0.8799, 0.267, 0.7399], ["O", 0.0478, 0.3562, 0.9051], ["O", 0.7531, 0.3006, 0.8207], ["O", 0.5887, 0.5927, 0.7901], ["Ga", 0.6428, 0.5968, 0.9383], ["O", 0.994, 0.4869, 0.6334], ["Ga", 0.1963, 0.7093, 0.9431], ["O", 0.2996, 0.5676, 0.807], ["O", 0.6493, 0.3144, 0.9648], ["O", 0.6901, 0.3548, 0.7686], ["O", 0.5674, 0.0738, 0.7364], ["Ga", 0.8409, 0.9912, 0.9459], ["Ga", 0.9964, 0.4475, 0.7208], ["O", 0.1587, 0.8414, 0.963], ["O", 0.3516, 0.1539, 0.7627], ["Ga", 0.1525, 0.369, 0.8096], ["O", 0.0416, 0.3311, 0.8434], ["O", 0.8406, 0.1526, 0.9631], ["O", 0.6683, 0.1912, 0.6794], ["Ga", 0.8137, 0.6281, 0.7068], ["O", 0.6642, 0.8686, 0.6345], ["O", 0.1323, 0.685, 0.8376], ["O", 0.3291, 0.1862, 0.635], ["Ga", 0.6955, 0.1436, 0.9082], ["O", 0.4291, 0.3258, 0.684], ["O", 0.2005, 0.6642, 0.6781], ["Ga", 0.4921, 0.6359, 0.8195], ["O", 0.9499, 0.993, 0.741], ["O", 0.7223, 0.1597, 0.8672], ["O", 0.2726, 0.4502, 0.681], ["Ga", 0.4074, 0.3613, 0.8522], ["O", 0.1718, 0.3294, 0.9639], ["Ga", 0.5247, 0.1603, 0.7677], ["O", 0.6788, 0.8419, 0.9661], ["O", 0.2587, 0.2818, 0.8783], ["Ga", 0.3284, 0.8172, 0.653], ["O", 0.3321, 0.6621, 0.6329], ["Ga", 0.0042, 0.8341, 0.6537], ["Ga", 0.5582, 0.6517, 0.7526], ["Ga", 0.0947, 0.9888, 0.8662], ["O", 0.1999, 0.9791, 0.9015], ["O", 0.118, 0.24, 0.7779], ["O", 0.971, 0.3792, 0.6836], ["O", 0.5241, 0.3864, 0.9164], ["Ga", 0.1293, 0.9844, 0.9417], ["Sr", 0.3166, 0.4464, 0.9249], ["Ga", 0.4603, 0.8537, 0.7267], ["O", 0.4958, 0.4983, 0.9654], ["O", 0.4142, 0.9774, 0.8564], ["O", 0.8476, 0.7968, 0.6875], ["O", 0.6686, 0.3352, 0.6321], ["Ga", 0.732, 0.5486, 0.7783], ["O", 0.9658, 0.6087, 0.724], ["Ga", 0.3608, 0.957, 0.8958], ["Sr", 0.3606, 0.0887, 0.6987], ["Ga", 0.3201, 0.3, 0.7749], ["O", 0.3168, 0.1446, 0.9613], ["O", 0.7427, 0.4785, 0.6809], ["O", 0.5128, 0.561, 0.8535], ["Ga", 0.8217, 0.3507, 0.6574], ["O", 0.2906, 0.8589, 0.7315], ["O", 0.8146, 0.1773, 0.6344], ["Ga", 0.9431, 0.6496, 0.8395], ["O", 0.4869, 0.989, 0.633], ["Ga", 0.3015, 0.4949, 0.7193], ["O", 0.774, 0.3411, 0.9129], ["O", 0.3175, 0.3302, 0.8151], ["Ga", 0.2674, 0.8854, 0.8291], ["O", 0.8084, 0.6568, 0.9623], ["O", 0.721, 0.6277, 0.7418], ["O", 0.7766, 0.0211, 0.6937], ["Ga", 0.6572, 0.0228, 0.657], ["O", 0.1756, 0.833, 0.6329], ["O", 0.1231, 0.8764, 0.6866], ["Ga", 0.9434, 0.1385, 0.7589], ["O", 0.8536, 0.4901, 0.8639], ["O", 0.2565, 0.8234, 0.7907], ["Ga", 0.9606, 0.4397, 0.9255], ["Ga", 0.5788, 0.1567, 0.841], ["O", 0.8952, 0.6539, 0.8004], ["O", 0.3932, 0.4477, 0.7484], ["Ga", 0.1447, 0.4863, 0.6581], ["Ga", 0.0735, 0.2494, 0.8769], ["O", 0.8571, 0.6785, 0.6337], ["Sr", 0.1043, 0.9159, 0.7727], ["O", 0.0083, 0.0178, 0.9669], ["O", 0.7461, 0.61, 0.9026], ["O", 0.5031, 0.9725, 0.9634], ["Ga", 0.6189, 0.9503, 0.7944], ["O", 0.5263, 0.0632, 0.8019], ["O", 0.0248, 0.4421, 0.7919], ["O", 0.0289, 0.5171, 0.9624], ["O", 0.5977, 0.8338, 0.8251], ["O", 0.1596, 0.3369, 0.6341], ["Ga", 0.8741, 0.3357, 0.8518], ["Ga", 0.2482, 0.2681, 0.6632], ["Sr", 0.5559, 0.6842, 0.669], ["O", 0.3325, 0.6734, 0.9635], ["O", 0.4806, 0.8925, 0.6833], ["O", 0.1739, 0.9906, 0.8302], ["O", 0.7062, 0.9827, 0.9166], ["Ga", 0.1691, 0.6318, 0.7995], ["Ga", 0.9394, 0.995, 0.6996], ["O", 0.1712, 0.5294, 0.7371], ["Sr", 0.7063, 0.8151, 0.8761], ["O", 0.0463, 0.6413, 0.9144]]}, "definitions": "The barrier for holes is the channel's valence edge less the insulator's, and that for electrons is the insulator's conduction edge less the channel's. By our own rule, the glass's valence edge passes over one filled level for every 20 anions, which in oxides usually puts it 0.2 to 0.7 eV under the highest, and with nitrogen can put it further. Its conduction edge passes over up to as many empty levels that are spread over fewer than ten atoms.", "run_times": ["r²SCAN and HSE06 on the channel's crystal (8 atoms): 8 s on 16 vCPUs (Intel Xeon).", "melt, quench and vibrations of the glass with PET-MAD, 6 runs (120 atoms): 3,302 to 3,759 s each on 4 vCPUs (AMD EPYC).", "r²SCAN relaxation of the glass in the DFT code, 6 runs (120 atoms): 122 to 417 s each on 16 vCPUs (AMD EPYC, Intel Xeon).", "levels of the glass in the DFT code, once with HSE06 and twice with dielectric-dependent PBE0, 6 runs (120 atoms): 398 to 7,417 s each on 16 vCPUs (AMD EPYC, Intel Xeon).", "melt and quench of the insulator on the channel with PET-MAD, 10 runs (295 atoms): 1,034 to 2,156 s each on 16 vCPUs (AMD EPYC, Intel Xeon).", "r²SCAN relaxation of the stack in the DFT code, 10 runs (391 atoms): 227 to 566 s each on 16 vCPUs (AMD EPYC, Intel Xeon)."]}